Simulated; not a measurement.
{"formula": "ZnInGaS4", "space_group": "I-4", "property": "Bader charges", "method": {"name": "r²SCAN, with Bader's analysis of the density", "program": "our DFT code", "known_error": "In our tests on over 100 crystals, our DFT code's and VASP's mean charges of an element differed by 0.01 e in the median, and by about 0.3 e at most, in perchlorates, where our DFT code's match a calculation with all the electrons."}, "notes": ["A Bader charge is not an oxidation state: in a salt it's usually smaller, and in an alloy it also counts how the atoms share the space.", "Our own script averages the atoms' charges, and gives any maximum of the density on a bond between two like atoms of a non-metal or metalloid to those atoms.", "The remaining notes are on the crystal's structure and ground state.", "The gap in r²SCAN is typically 20 to 30% too narrow, by our tests."], "values": {"mean_charges_e": {"Zn": 0.96, "In": 1.36, "Ga": 1.32, "S": -0.91}, "mean_basin_volumes_Å3": {"Zn": 13.4, "In": 18.6, "Ga": 12.4, "S": 28.8}}, "structure": {"cell": {"a": 5.522, "c": 10.468}, "sites": [["Zn", "2a", 0, 0, 0], ["In", "2b", 0, 0, 0.5], ["Ga", "2c", 0, 0.5, 0.25], ["S", "8g", 0.2374, 0.2412, 0.1348]], "relaxed_in": "r²SCAN", "starting_structure": "a calculated one, made by putting other elements into a structure from the Materials Project or the Crystallography Open Database and relaxing it with the learned potential PET-OMat"}, "ground_state": {"method": "r²SCAN", "program": "our DFT code", "energy_above_hull_meV_per_atom": 3, "magnetic_order": "none"}, "run_times": {"this_property": ["Our DFT code, r²SCAN single point with Bader charges (7 atoms, 245 k-points): 14 s on 4 vCPUs (AMD EPYC)."]}}